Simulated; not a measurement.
{"formula": "MgAuAs", "space_group": "F-43m", "property": "Bader charges", "method": {"name": "r²SCAN, with Bader's analysis of the density", "program": "our DFT code", "known_error": "In our tests on over 100 crystals, our DFT code's and VASP's mean charges of an element differed by 0.01 e in the median, and by about 0.3 e at most, in perchlorates, where our DFT code's match a calculation with all the electrons."}, "notes": ["A Bader charge is not an oxidation state: in a salt it's usually smaller, and in an alloy it also counts how the atoms share the space.", "Our own script averages the atoms' charges, and gives any maximum of the density on a bond between two like atoms of a non-metal or metalloid to those atoms.", "Electrons between the atoms, as in an electride, count as an atom's unless the density has a maximum there.", "The values leave out spin–orbit coupling."], "structure": {"cell": {"a": 6.222}, "sites": [["Mg", "4a", 0, 0, 0], ["Au", "4c", 0.25, 0.25, 0.25], ["As", "4b", 0.5, 0.5, 0.5]], "relaxed_in": "r²SCAN", "starting_structure": "a calculated one, made by putting other elements into a structure from the Materials Project or the Crystallography Open Database and relaxing it with the learned potential PET-OMat"}, "values": {"mean_charges_e": {"Mg": 1.65, "Au": -1.15, "As": -0.5}, "mean_basin_volumes_Å3": {"Mg": 6.2, "Au": 28.2, "As": 25.8}}, "ground_state": {"method": "r²SCAN", "program": "our DFT code", "energy_above_hull_meV_per_atom": 43, "magnetic_order": "none"}, "run_times": {"this_property": ["Our DFT code, r²SCAN single point with Bader charges (3 atoms, 15×15×15 k-mesh): 10 s on 4 vCPUs (AMD EPYC)."]}}